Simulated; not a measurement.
{"formula": "Sr3Ru2O9", "space_group": "P-1", "property": "electronic permittivity and Born charges", "method": {"name": "HSE06 perturbation theory, with the ions held, on the structure from r²SCAN, in its magnetic order", "program": "dft", "known_error": "In our tests of HSE06 on 15 magnetic insulators, beside four in which it gave no value or didn't finish, the electronic permittivity was typically 6% from the measured one, and no crystal's mean error was much over 10%, except in two compounds of Eu, whose values were 20 and 51% too high, but no tested crystal had a moment on a 4d or 5d metal."}, "notes": ["The indices and the reflectance, at normal incidence, hold well below the gap and above the vibrations, and the polarisability is by Clausius and Mossotti's relation. A single permittivity is a mean over directions, and the single index and the reflectance follow from the mean electronic permittivity. The principal indices are listed lowest first, and the birefringence is their spread.", "Tensors have x along a and y in the plane of a and b, and a Born tensor is that of the atom at its site's listed position, with a row for each direction of the field. An element's sites are numbered in the structure's order.", "The structure's stability wasn't tested in HSE06.", "The remaining notes are on the crystal's structure and ground state.", "r²SCAN can choose the wrong magnetic order, or give one to a crystal that really has none."], "caution": "Some of these results are doubtful; see the notes after them.", "values": {"electronic_permittivity": 4.41, "refractive_index": 2.1, "principal_refractive_indices": [2.044, 2.071, 2.181], "birefringence": 0.138, "reflectance_below_the_gap": 0.126, "electronic_polarisability_Å3_per_formula_unit": 24.7, "electronic_permittivity_tensor": [[4.57, 0.24, 0.11], [0.24, 4.33, 0.06], [0.11, 0.06, 4.33]], "born_charges_e": [{"site": "Sr1", "mean": 2.9, "tensor": [[2.7, 0.12, 0.08], [-0.3, 2.97, -0.29], [0.09, -0.03, 3.02]]}, {"site": "Sr2", "mean": 2.9, "tensor": [[2.88, 0.11, 0.31], [-0.27, 3.01, -0.26], [0.11, -0.17, 2.8]]}, {"site": "Sr3", "mean": 2.77, "tensor": [[2.68, -0.09, -0.45], [0.01, 2.54, -0.54], [-0.06, -0.14, 3.09]]}, {"site": "Sr4", "mean": 2.77, "tensor": [[2.71, -0.15, -0.48], [0, 2.55, -0.54], [-0.05, -0.37, 3.05]]}, {"site": "Sr5", "mean": 2.58, "tensor": [[2.71, -0.54, 0.1], [-0.55, 2.2, 0.26], [-0.24, -0.29, 2.82]]}, {"site": "Sr6", "mean": 2.7, "tensor": [[3.15, -0.46, -0.09], [-0.52, 2.2, 0.22], [-0.24, -0.1, 2.73]]}, {"site": "Ru1", "mean": 4.18, "tensor": [[4.16, 0.54, -0.2], [0.53, 4.34, 0.17], [-0.02, 0.26, 4.03]]}, {"site": "Ru2", "mean": 4.31, "tensor": [[4.82, 0.17, 0.15], [0.57, 4.31, -0.13], [0.39, -0.05, 3.8]]}, {"site": "Ru3", "mean": 4.31, "tensor": [[4.93, 0.16, 0.05], [0.57, 3.55, -0.01], [-0.11, -0.05, 4.45]]}, {"site": "Ru4", "mean": 4.25, "tensor": [[4.71, 0.37, 0.55], [0.5, 3.93, 0.13], [0.01, -0.02, 4.11]]}, {"site": "O1", "mean": -1.74, "tensor": [[-1.28, 0.41, -1.14], [0.17, -1.11, 0.3], [-0.75, 0.78, -2.83]]}, {"site": "O2", "mean": -1.86, "tensor": [[-1.26, 0.4, -0.79], [0.29, -1.35, 0.32], [-0.96, 0.94, -2.96]]}, {"site": "O3", "mean": -1.76, "tensor": [[-2.3, -0.77, 1.26], [-0.63, -1.46, 0.47], [1.05, 0.47, -1.53]]}, {"site": "O4", "mean": -1.92, "tensor": [[-2.35, 0.1, -0.38], [0.29, -2.02, -0.45], [-0.23, -0.53, -1.4]]}, {"site": "O5", "mean": -2.07, "tensor": [[-2.63, 0.31, -0.41], [0.29, -2.14, -0.42], [-0.32, -0.46, -1.43]]}, {"site": "O6", "mean": -2.07, "tensor": [[-3.23, -0.86, 1.07], [-0.97, -1.59, 0.56], [0.61, 0.35, -1.38]]}, {"site": "O7", "mean": -1.94, "tensor": [[-1.12, 0.04, 0.59], [0.1, -1.17, -0.9], [0.75, -0.38, -3.54]]}, {"site": "O8", "mean": -1.8, "tensor": [[-0.89, -0.03, 0.2], [0.16, -1.34, -1.23], [0.65, -0.65, -3.18]]}, {"site": "O9", "mean": -1.87, "tensor": [[-1.5, 0.31, 0.15], [0.73, -2.66, -0.49], [0.29, -0.64, -1.46]]}, {"site": "O10", "mean": -1.67, "tensor": [[-1.51, 0.66, 0.13], [0.75, -2.41, -0.29], [0.38, -0.47, -1.09]]}, {"site": "O11", "mean": -1.86, "tensor": [[-1.77, -0.25, -0.42], [-0.25, -1.9, 0.41], [-0.4, 0.22, -1.91]]}, {"site": "O12", "mean": -1.82, "tensor": [[-1.54, -0.41, -0.35], [-0.29, -2.03, 0.46], [-0.47, 0.19, -1.89]]}, {"site": "O13", "mean": -1.65, "tensor": [[-1.12, -0.12, 0.26], [-0.1, -2.37, 1.11], [0.12, 0.65, -1.47]]}, {"site": "O14", "mean": -1.68, "tensor": [[-1.25, -0.24, 0.25], [-0.3, -2.19, 1.21], [0.14, 0.76, -1.6]]}, {"site": "O15", "mean": -1.86, "tensor": [[-2.05, -0.6, 0.13], [-0.6, -1.67, -0.15], [-0.04, -0.26, -1.87]]}, {"site": "O16", "mean": -2.06, "tensor": [[-3.68, 0.63, -0.25], [0.22, -1.41, 0.11], [-0.36, 0.07, -1.09]]}, {"site": "O17", "mean": -1.96, "tensor": [[-2.17, -0.44, -0.03], [-0.46, -1.54, -0.15], [0.11, -0.14, -2.17]]}, {"site": "O18", "mean": -2.06, "tensor": [[-3.82, 0.64, -0.29], [0.05, -1.24, 0.12], [-0.44, 0.05, -1.13]]}]}, "structure": {"cell": {"a": 6.968, "b": 8.129, "c": 14.151, "alpha": 80.18, "beta": 85.46, "gamma": 81.07}, "sites": [["Sr", "2i", 0.0987, 0.2679, 0.1967], ["Sr", "2i", 0.1106, 0.2461, 0.6912], ["Sr", "2i", 0.2526, 0.0171, 0.4409], ["Sr", "2i", 0.2593, 0.0337, 0.9435], ["Sr", "2i", 0.3869, 0.5115, 0.3785], ["Sr", "2i", 0.394, 0.5069, 0.8783], ["Ru", "2i", 0.1404, 0.6523, 0.5819], ["Ru", "2i", 0.1435, 0.658, 0.077], ["Ru", "2i", 0.3447, 0.8404, 0.1852], ["Ru", "2i", 0.3467, 0.8442, 0.6829], ["O", "2i", 0.0293, 0.7489, 0.4734], ["O", "2i", 0.039, 0.7675, 0.968], ["O", "2i", 0.0398, 0.4493, 0.3418], ["O", "2i", 0.0623, 0.8574, 0.1417], ["O", "2i", 0.0635, 0.8711, 0.6399], ["O", "2i", 0.0693, 0.4395, 0.8701], ["O", "2i", 0.2629, 0.8475, 0.3087], ["O", "2i", 0.2678, 0.883, 0.8003], ["O", "2i", 0.2752, 0.4487, 0.5518], ["O", "2i", 0.2829, 0.4582, 0.0574], ["O", "2i", 0.2902, 0.6059, 0.2041], ["O", "2i", 0.2978, 0.6114, 0.7087], ["O", "2i", 0.3571, 0.0477, 0.1194], ["O", "2i", 0.3768, 0.0406, 0.6058], ["O", "2i", 0.3807, 0.751, 0.5502], ["O", "2i", 0.3879, 0.223, 0.3004], ["O", "2i", 0.3933, 0.7693, 0.0487], ["O", "2i", 0.3954, 0.2254, 0.7927]], "relaxed_in": "r²SCAN", "starting_structure": "a calculated one from the Alexandria database"}, "ground_state": {"method": "r²SCAN", "program": "dft", "energy_above_hull_meV_per_atom": 19, "magnetic_order": "ferrimagnetic"}, "notes_on_the_results": {"notes": ["Where the gap without exact exchange is narrow or closed, as it is here, HSE06's electronic permittivity can be far off.", "The remaining notes are on the crystal's structure and ground state.", "The crystal's relaxation began in space group R-3c with 28 atoms in the primitive cell, and didn't keep that symmetry.", "Its opposed Ru moments are equal, as in an antiferromagnet, and it counts as ferrimagnetic only because no symmetry relates their sites.", "Against the structure on which the magnetic orders were first compared, the lowest one's relaxation strains the crystal by up to 9.2% and shifts atoms by up to 0.59 Å.", "Without a U, the gap in r²SCAN of a compound with moments on an open d shell can be several times too narrow.", "The ground state leaves out spin–orbit coupling, which is strong on Ru, and can change or remove the moments, and with them the order and any gap."]}, "run_times": {"this_property": ["HSE06 single point (56 atoms, 18 k-points, spin-polarised): 4.7 min on 16 vCPUs (AMD EPYC).", "HSE06 DFPT permittivity and Born charges with their ground state (56 atoms, 18 k-points, further k-points of its own for the field's response, spin-polarised): 67 min on 32 vCPUs (AMD EPYC).", "Together these used 37 vCPU-hours."]}}